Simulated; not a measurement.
{"formula": "LiAuF5", "space_group": "P-1", "property": "refractive index and optical absorption", "method": {"name": "r²SCAN by independent particles, moved to HSE06's gap, without excitons, local fields, phonons or spin–orbit coupling", "program": "dft", "known_error": "In our tests on 54 crystals with direct gaps over 1.2 eV, it missed the refractive index measured below the gap by 3% on average, while Abbe numbers were about a quarter too high, and absorption near the edge was often only half the measured."}, "notes": ["If p, d or f levels of Au form a band edge, spin–orbit coupling mixes them, which can brighten a weak or forbidden transition, though not one that parity forbids, and can shrink the spread between polarisations.", "If this gap lies between the filled and the empty d levels of Au, excitations within that shell can absorb light far below it.", "The onsets share the error of HSE06's gap. In our one test on a compound with trivalent Cu, Ag or Au, the mixed-valent AgO, HSE06's gap was a few tenths of an eV narrower than the measured one, though it often overstates other metals' gaps between d levels.", "Coordinates of k are in the reciprocal axes of the conventional cell.", "The remaining notes are on the crystal's structure and ground state.", "In our tests on compounds of Rh, Ir, Pd, Pt or Au with oxygen or a halogen, the gap in r²SCAN was typically 30 to 50% narrower than HSE06's, which may itself be too wide.", "With spin–orbit coupling a gap in r²SCAN is usually too narrow, so it needn't be nearer the real one than the gap without."], "caution": "Some of these results are doubtful; see the notes after them.", "values": {"refractive_index_at_long_wavelengths": 1.69, "electronic_permittivity": 2.86, "refractive_index_at_589_nm": 1.74, "refractive_index_at_589_nm_by_polarisation": {"at 24° from c": 1.71, "at 48° from b": 1.73, "at 21° from a": 1.77}, "birefringence_at_long_wavelengths": 0.053, "birefringence_at_589_nm": 0.053, "abbe_number": 20, "onset_of_direct_absorption_at_1_per_μm_eV": 3.23, "onset_above_band_gap_eV": 0.14, "onset_of_direct_absorption_at_10_per_μm_eV": 4.04, "direct_absorption_at_589_nm_per_μm": 0, "efficiency_of_an_ideal_solar_cell_0.5_μm_thick_by_direct_absorption_percent": 1.8}, "structure": {"cell": {"a": 5.074, "b": 5.712, "c": 7.704, "alpha": 87.35, "beta": 112.56, "gamma": 110.05}, "sites": [["Li", "2i", 0.3685, 0.0848, 0.7354], ["Au", "1a", 0, 0, 0], ["Au", "1g", 0, 0.5, 0.5], ["F", "2i", 0.0142, 0.1426, 0.2248], ["F", "2i", 0.1756, 0.7709, 0.1454], ["F", "2i", 0.2905, 0.8371, 0.556], ["F", "2i", 0.3218, 0.3765, 0.6425], ["F", "2i", 0.4037, 0.2044, 1.0272]], "relaxed_in": "r²SCAN", "starting_structure": "a calculated one from the Alexandria database"}, "ground_state": {"method": "r²SCAN", "program": "dft", "energy_above_hull_meV_per_atom": 27, "magnetic_order": "none"}, "notes_on_the_results": {"notes": ["Every transition is moved up by 1.49 eV, which makes the least direct gap 3.12 eV, as in HSE06. The band gap in HSE06 is 3.10 eV, and without phonons nothing is absorbed between the two.", "The transition across r²SCAN's least direct gap, at a point near k = (−0.35, 0.45, 0.04), is forbidden or nearly so: its Kane energy 2|p|²/m is under 0.01 eV. No transition at that point up to 3.0 eV higher has a mean Kane energy of 1 eV.", "Some polarisation reaches 1 per μm at 3.14 eV, but from 3.57 to 3.98 eV none does, and only at 4.10 eV do they all. The first polarisation lies at 39° from a and the last nearly perpendicular to the bc plane, 52° apart. In between, the strongest absorption falls back to 0.00 per μm, at 3.78 eV.", "Up to 10 eV, the mean ε₂, smoothed by 0.1 eV, has 5 peaks, of which the lowest in energy and the most prominent are 0.22 at 3.4 eV, 2.0 at 4.1 eV, 3.0 at 6.0 eV and 10 at 7.5 eV.", "Sunlight (AM1.5G) offers 1.4 mA/cm² above the band gap of 3.10 eV, of which a film 500 nm thick on a mirror, with no reflection at its front, absorbs 0.7. With only the radiative loss of a perfect absorber with that gap, a film's efficiency would be 1.8%.", "Spin–orbit coupling, which is left out, narrows the least direct gap by 0.20 eV, and may move the onsets by as much.", "A weaker band lies below the main absorption, and the onset at 1 per μm may be either's.", "In hindsight, the test on AgO probably shows no error of HSE06's.", "The remaining notes are on the crystal's structure and ground state.", "The crystal's relaxation moved far from the starting structure.", "Started from a learned potential's guess instead, DFT relaxes the crystal into another form, with space group P-1 and 13.31 Å³ per atom, which is 9 meV per atom lower, and which the energy above the hull doesn't count."]}, "run_times": {"this_property": ["HSE06 single point with band energies (14 atoms, 60 k-points, bands at 11 k-points): 35 s on 16 vCPUs (Intel Xeon).", "r²SCAN single point with independent-particle optics (14 atoms, 96 k-points, 24-point k-mesh for the optics, 99 bands, k·p interpolation between the k-points): 38 s on 4 vCPUs (Intel Xeon).", "r²SCAN single point with independent-particle optics (14 atoms, 96 k-points, 1 k-point for the optics, 21 empty bands): 25 s on 4 vCPUs (Intel Xeon).", "Together these used 14 vCPU-minutes."]}}